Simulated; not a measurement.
{"formula": "CdIn4P4Se", "space_group": "R3m", "property": "point defect", "of": {"defect": "Cd on In's site", "site": ["In", "3a", 0, 0, 0.5945]}, "method": {"name": "HSE06 supercell at one k-point, with the atoms held where r²SCAN+rVV10 left them after a search in PBEsol, and corrected for its size", "program": "VASP 6.6.1, with our DFT code for the band gap and the permittivities, and pydefect 0.10.1 for the correction"}, "notes": ["Only the nearest neighbours are listed, so longer bonds may be left out.", "A shallow level's depth isn't the hybrid's own, since the model takes its mass and permittivity from the study in r²SCAN."], "caution": "Some of these results are doubtful; see the notes after them.", "structure": {"cell": {"a": 4.178, "c": 51.618}, "sites": [["Cd", "3a", 0, 0, 0], ["In", "3a", 0, 0, 0.1957], ["In", "3a", 0, 0, 0.3977], ["In", "3a", 0, 0, 0.5945], ["In", "3a", 0, 0, 0.7967], ["P", "3a", 0, 0, 0.0484], ["P", "3a", 0, 0, 0.2455], ["P", "3a", 0, 0, 0.4475], ["P", "3a", 0, 0, 0.8464], ["Se", "3a", 0, 0, 0.645]], "relaxed_in": "r²SCAN+rVV10", "starting_structure": "a calculated one, made by putting other elements into a structure from the Materials Project or the Crystallography Open Database and relaxing it with the learned potential PET-OMat"}, "values": {"host_band_gap_eV": 1.25, "stable_charges": [0, -1], "transition_levels": [{"charges": "0/-1", "above_valence_band_eV": 0.06, "below_conduction_band_eV": 1.19, "kind": "shallow acceptor"}]}, "ground_state": {"method": "r²SCAN+rVV10", "program": "our DFT code", "energy_above_hull_meV_per_atom": 11, "magnetic_order": "none"}, "notes_on_the_results": {"notes": ["Charges from +1 to −1 were calculated, in a supercell of 70 atoms whose images lie 11.1 Å apart. There, at one mean-value k-point, away from Γ, VASP relaxed ten defect structures with PBEsol, and then, with r²SCAN+rVV10, the best at each charge that the defect held. A relaxation stops, often at its first step in the second functional, once it is predicted to gain under 4 meV more in the first or 8 meV in the second, and that gain is counted. One that runs out of steps may have up to 50 meV left. The size correction (after Kumagai and Oba) uses a static permittivity of 12.1 to 12.2 by axis. Of three sites it is on the one that is lowest at a charge of −1, by 0.14 and 0.32 eV in PBEsol. Its other charges were started only there, and on another site its levels may differ. Of the four sites that In has, only three were calculated.", "VASP then ran HSE06 on two of the defect's structures and on the perfect cell, with the atoms held. Those are the states that were stable in r²SCAN or might become so, and the hybrid hasn't tested any other charge. The valence-band top is the perfect cell's highest level, moved by r²SCAN's step from its k-point to the true top, and the gap of 1.2 eV is HSE06's by our DFT code.", "As the Fermi level rises through the gap, the defect's charge goes from 0 to −1. (0/−1) is shallow: no deeper state of its hole was found, and a hydrogen-like model with a calculated band mass of 0.61 free-electron masses binds it by roughly 0.056 eV. No positive state was found to be stable in the gap.", "Counting from the valence-band top, the study from r²SCAN+rVV10's energies, in the same gap, has (0/−1) shallow, about 0.056 eV from the valence-band top by a hydrogen-like model.", "At a charge of −1, it has 3 P at 2.54 Å and 1 Se at 2.65 Å, where In had 3 P at 2.54 Å and 1 Se at 2.61 Å.", "In HSE06 some of the charge is in a band at a charge of 0, so that state is left out.", "These further numbers aren't settled. A state at a charge of 0 isn't counted, since some of the charge is in a band. If it is counted, then by HSE06's own states, at 0 and −1, (0/−1) lies 0.00 eV above the valence-band top. The energy of so spread a hole depends on the cell. At its one k-point, the perfect crystal's highest filled level lies 0.15 eV below the valence-band top, and the hole gains up to 0.07 eV by exchange with itself.", "The remaining notes are on the crystal's structure and ground state.", "At its size, the gap in r²SCAN+rVV10 is typically 20 to 40% too narrow, by our tests, and can be under half the real one."], "on_the_method": {"known_error": "This sort of defect wasn't checked systematically, but donors' levels deeper than 0.1 eV were 0.3 eV from measured ones on average, and anion vacancies' 0.5 eV."}}, "run_times": {"this_property": ["Our DFT code, r²SCAN single point, 2 runs (10 atoms): 10 s (49 k-points) and 15 s (196 k-points) on 4 vCPUs.", "Our DFT code, r²SCAN single point with band energies, 2 runs (10 atoms, 121 k-points): 14 s (bands at 3 k-points) and 24 s (bands at 72 k-points) on 4 vCPUs (AMD EPYC).", "Our DFT code, HSE06 single point with band energies (10 atoms, 100 k-points, bands at 1 k-point): 2.1 min on 16 vCPUs (AMD EPYC).", "Our DFT code, r²SCAN single point with band energies (10 atoms, 100 k-points, bands at 4 k-points): 13 s on 4 vCPUs (AMD EPYC).", "Our DFT code, r²SCAN DFPT Γ-point phonons, permittivity and Born charges with their ground state (10 atoms, 121 k-points, 484-point k-mesh for the density and further k-points of its own for the field's response): 2.1 min on 16 vCPUs (AMD EPYC).", "pydefect, finite-size charge corrections, 10 runs: 2 to 3 s each on 4 vCPUs (AMD EPYC), summing to 28 s.", "Its runs, timed or not, include those on the perfect crystal, and the semilocal search for the defect's structures."]}}